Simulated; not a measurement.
{"formula": "CuNbO3", "space_group": "R-3", "property": "effective masses", "method": {"name": "r²SCAN without spin–orbit coupling or phonons, as the bare bands' conductivity masses, averaged over each edge's carriers at 300 K", "program": "The DFT code and BoltzTraP2 26.3.1"}, "notes": ["A carrier's mass is the harmonic mean over directions.", "The distance to the next band is the least at one k-point, among the states within 0.1 eV of the edge.", "Coordinates of k are in the reciprocal axes of the conventional cell.", "The remaining notes are on the crystal's structure and ground state.", "r²SCAN binds monovalent Cu in oxides too weakly against divalent Cu and the metal, by about 0.1 eV for each Cu atom in our test against measurement. So it makes Cu₂O unstable against CuO and Cu, though the real one is stable.", "r²SCAN puts Cu's and Ag's filled d levels too high, so such a compound's gap is typically 0.8 to 1.5 eV too narrow, and can close."], "caution": "Some of these results are doubtful; see the notes after them.", "structure": {"cell": {"a": 5.259, "c": 14.244}, "sites": [["Cu", "6c", 0, 0, 0.128], ["Nb", "6c", 0, 0, 0.3523], ["O", "18f", 0.0138, 0.3719, 0.923]], "relaxed_in": "r²SCAN", "starting_structure": "a calculated one from the Open Quantum Materials Database"}, "values": {"electron_mass_mₑ": 3.1, "electron_masses_by_direction_mₑ": {"in the ab plane": 2.4, "along c": 8.6}, "electron_density_of_states_mass_mₑ": 12, "effective_density_of_conduction_states_at_300_K_per_cm3": 9.8e+20, "conduction_bottom_at": "near k = (0.06, 0.43, 0.46)", "distance_to_the_next_conduction_band_eV": 0.09, "hole_mass_mₑ": 9.2, "hole_masses_by_direction_mₑ": {"in the ab plane": 9.1, "along c": 9.5}, "hole_density_of_states_mass_mₑ": 22, "effective_density_of_valence_states_at_300_K_per_cm3": 2.7e+21, "valence_top_at": "near k = (0.06, 0.43, 0.46)", "distance_to_the_next_valence_band_eV": 0.0}, "ground_state": {"method": "r²SCAN", "program": "dft", "energy_above_hull_meV_per_atom": 106, "magnetic_order": "none"}, "notes_on_the_results": {"notes": ["The gap of these bands, 1.31 eV, is well under HSE06's with spin–orbit coupling, 2.39, so their edges may be other states than the real ones, or have other shapes.", "The remaining notes are on the crystal's structure and ground state.", "Another structure of this formula, a measured one (COD 1530352) in space group C2/m, lies 74 meV per atom below the crystal."], "on_the_method": {"known_error": "We have no test on bands as narrow as its electrons' and holes', whose masses depend strongly on the functional, and whose real carriers often hop as small polarons."}}, "run_times": {"this_property": ["r²SCAN single point with band energies, 2 runs (10 atoms, 98 k-points): 6 s (bands at 2 k-points) and 10 s (bands at 78 k-points) on 4 vCPUs (AMD EPYC).", "r²SCAN single point with band energies, 4 runs (10 atoms, 98 k-points): from 8 s (bands at 265 k-points) to 11 s (bands at 320 k-points) on 16 vCPUs, summing to 36 s.", "BoltzTraP2, band interpolation and Boltzmann transport (10 atoms, 7 bands, 594 irreducible k-points): 12 s on 4 vCPUs (AMD EPYC).", "Together these used 11 vCPU-minutes."]}}